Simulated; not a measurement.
{"formula": "PdPt4Cu", "space_group": "P4/mmm", "property": "Bader charges", "method": {"name": "r²SCAN, with Bader's analysis of the density", "program": "our DFT code", "known_error": "In our tests on over 100 crystals, our DFT code's and VASP's mean charges of an element differed by 0.01 e in the median, and by about 0.3 e at most, in perchlorates, where our DFT code's match a calculation with all the electrons."}, "notes": ["Sites are numbered by element in the order of the structure's list, and are given only where an element's atoms differ by 0.05 e or more.", "A Bader charge is not an oxidation state: in a salt it's usually smaller, and in an alloy it also counts how the atoms share the space.", "Our own script averages the atoms' charges, and gives any maximum of the density on a bond between two like atoms of a non-metal or metalloid to those atoms.", "Electrons between the atoms, as in an electride, count as an atom's unless the density has a maximum there.", "The values leave out spin–orbit coupling."], "caution": "The crystal's structure or ground state is in some doubt; see the notes after the results.", "structure": {"cell": {"a": 2.756, "c": 11.544}, "sites": [["Pd", "1a", 0, 0, 0], ["Pt", "2g", 0, 0, 0.3456], ["Pt", "2h", 0.5, 0.5, 0.1712], ["Cu", "1d", 0.5, 0.5, 0.5]], "relaxed_in": "r²SCAN", "starting_structure": "a calculated one from the Alexandria database"}, "values": {"mean_charges_e": {"Pd": 0.14, "Pt": -0.14, "Cu": 0.41}, "charges_of_unlike_sites_e": {"Pt1": -0.21, "Pt2": -0.07}, "mean_basin_volumes_Å3": {"Pd": 13.8, "Pt": 15.9, "Cu": 10.1}}, "ground_state": {"method": "r²SCAN", "program": "our DFT code", "energy_above_hull_meV_per_atom": 47, "magnetic_order": "ferromagnetic", "kind_of_order_is_decided_in_this_method": false}, "notes_on_the_results": {"notes": ["The remaining notes are on the crystal's structure and ground state.", "The magnetic order is undecided, since the lowest states are too close to rank with confidence. DFT often gives a metal weak moments that the real one lacks, so this one's may not be real.", "Spin–orbit coupling takes the ground state's largest spin moment from 0.34 to 0.09 μB."]}, "run_times": {"this_property": ["Our DFT code, r²SCAN single point with Bader charges (6 atoms, 1,296 k-points, spin-polarised): 78 s on 4 vCPUs (AMD EPYC)."]}}